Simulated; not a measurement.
{"formula": "Hg2Co3O8", "space_group": "P-1", "property": "relaxed structure and formation energy", "method": {"name": "r²SCAN+U (U = 2.3 eV on Co)", "program": "dft", "known_error": "On oxides and halides with a U in our tests, it missed measured formation enthalpies by 0.03 eV per atom and volumes by 1% on average. Its competing phases and elements may have used any of our builds. Put on one zero, their energies agreed within 0.13 meV per atom in nine of ten, but about one magnetic run in fifty ended in another state."}, "notes": ["A learned potential took the relaxation's first steps, and DFT finished it. No distortion of lower symmetry was looked for, except any that an order of spins or orbitals brings, so the crystal may be unstable against one.", "The values with spin–orbit coupling rest on a further run, with no atom moved and the spins started along c. All the others leave it out.", "The hull is built from a list of measured and predicted phases of these elements, in the same method. Most of those were relaxed by a learned potential and then loosely by DFT, which in a few left the potential's cell as it was.", "The energies of the metals with a U, and of O₂, F₂ and Cl₂, each have a shift that is fitted to measured formation enthalpies.", "A label such as Co1 counts that element's sites, in the structure's order.", "The formation energy is relative to solid Hg, Co's fitted energy and O₂'s fitted energy.", "Our list of phases has no other structure of this formula, so none was compared.", "In our tests on oxides, the gap in r²SCAN with a U missed measured ones by 0.5 eV on average, and was about as often too wide as too narrow.", "r²SCAN+U can choose the wrong magnetic order, or give one to a crystal that really has none.", "With a U, an order of the d orbitals can distort a crystal far more than it really does."], "caution": "Some of these results are doubtful; see the notes after them.", "structure": {"cell": {"a": 4.898, "b": 5.714, "c": 6.139, "alpha": 63.61, "beta": 73, "gamma": 89.7}, "sites": [["Hg", "2i", 0.1762, 0.7139, 0.5558], ["Co", "1a", 0, 0, 0], ["Co", "2i", 0.4923, 0.2556, 0.9993], ["O", "2i", 0.1136, 0.687, 0.1923], ["O", "2i", 0.1158, 0.1315, 0.1916], ["O", "2i", 0.4046, 0.0865, 0.811], ["O", "2i", 0.4626, 0.589, 0.798]], "relaxed_in": "r²SCAN+U (U = 2.3 eV on Co)", "before_relaxation": {"source": "a guess, made by putting other elements into a structure that a learned potential had relaxed, and scaling its cell", "space_group": "C2/m", "cell": {"a": 11.044, "b": 5.892, "c": 5.035, "beta": 106.29}, "sites": [["Hg", "4i", 0.2789, 0, 0.8415], ["Co", "2a", 0, 0, 0], ["Co", "4h", 0, 0.2552, 0.5], ["O", "4i", 0.092, 0, 0.3873], ["O", "4i", 0.401, 0, 0.5586], ["O", "8j", 0.1, 0.2213, 0.8772]]}}, "values": {"formation_energy_eV_per_atom": -0.749, "energy_above_hull_meV_per_atom": 102, "band_gap_eV": 0.91, "gap_is_direct": false, "least_direct_gap_eV": 1.11, "density_g_per_cm3": 8.05, "volume_Å3_per_atom": 11.2, "magnetic_order": "ferrimagnetic", "kind_of_order_is_decided_in_this_method": false, "net_moment_μB_per_formula_unit": 1.0, "formation_energy_with_spin_orbit_eV_per_atom": -0.747, "band_gap_with_spin_orbit_eV": 0.88, "dimensions_of_bonding": 3, "is_polar": false, "nearest_neighbours_Å": {"Co–O": 1.79, "Hg–O": 2.23}, "neighbours": {"Hg": "6 O at 2.23 to 2.53 Å [distorted HgO₆ trigonal prism]", "Co1 and Co2": "6 O at 1.79 to 1.93 Å [CoO₆ octahedron, angles 80 to 100°]", "O1 and O2": "2 Co at 1.81 to 1.88 Å (101° apart) and 2 Hg at 2.27 to 2.53 Å", "O3": "3 Co (1 at 1.92 and 2 at 1.93 Å) and 1 Hg at 2.37 Å", "O4": "2 Co at 1.79 and 1.88 Å (100° apart) and 1 Hg at 2.23 Å"}, "shortest_distances_of_other_pairs_Å": {"Co–Co": 2.8, "Hg–Co": 3.24, "Hg–Hg": 3.41}, "lowest_mixture_of_other_formulas": [{"formula": "Co3O4", "space_group": "Fd-3m", "share_of_atoms": 0.538, "formation_energy_eV_per_atom": -1.309, "structure_is_from": "the Materials Project"}, {"formula": "HgO", "space_group": "Pnma", "share_of_atoms": 0.308, "formation_energy_eV_per_atom": -0.477, "structure_is_from": "the Materials Project"}, {"formula": "O2", "share_of_atoms": 0.154}], "energy_above_that_mixture_meV_per_atom": 102}, "notes_on_the_results": {"notes": ["The crystal's relaxation began in space group C2/m with 13 atoms in the primitive cell, and didn't keep that symmetry.", "Through its 6 O, Hg shares edges with 2 Hg and 3 Co, and corners with 7 Co. Through its 6 O, Co1 shares edges with 2 Hg and 4 Co, and corners with 6 Hg. Through its 6 O, Co2 shares edges with 2 Hg and 4 Co, and corners with 4 Hg.", "The magnetic order is undecided, since the lowest states are too close to rank with confidence.", "The gap depends on the order: in r²SCAN+U and on the same k-points, another state, with opposed spins and no net moment, has a gap that is 0.06 eV narrower.", "Occupations of the d shells' natural orbitals, out of 1 for each spin, with U = 2.3 eV on Co: Co1, majority 0.99 × 3, 0.56, 0.54 and minority 0.99 × 2, 0.50, 0.33, 0.20; Co2, majority 0.99 × 3, 0.52, 0.50 and minority 0.99, 0.98, 0.48, 0.35, 0.32.", "The electrons with a U may settle in several states, and this is the lowest that a search found in this cell. The orbitals with a U have less symmetry than the starting structure, and the atoms were free to follow.", "The band gap runs from the top of the valence bands at Γ in the minority spin to the bottom of the conduction bands at a point near k = (0.44, −0.27, 0.13) in the other. The least direct gap within one spin lies at a point near k = (0.45, 0.08, 0.19). Here k is in the reciprocal axes of the conventional cell."]}, "run_times": {"relaxation_and_ground_state": ["The learned potential PET-OMat, first guess at the structure, which DFT may not use (13 atoms): 12 s on 4 vCPUs (AMD EPYC).", "r²SCAN+U single point, 12 runs (13 atoms): from 14 s to 42 s (both of those: 64 k-points, spin-polarised) on 4 vCPUs (Intel Xeon), summing to 6.0 min.", "r²SCAN+U single point, 33 runs (spin-polarised): from 10 s to 68 s (both of those: 13 atoms, 180 k-points, light settings) on 16 vCPUs (Intel Xeon), summing to 15 min.", "r²SCAN+U search for the lowest filling of the orbitals, 4 runs (13 atoms, spin-polarised, light settings): from 39 s (3×3×3 k-mesh) to 6.5 min (18 k-points) on 4 vCPUs (Intel Xeon), summing to 13 min.", "r²SCAN+U relaxation, 11 runs (spin-polarised): from 29 s (13 atoms, 288 k-points, 2 steps) to 2.2 min (26 atoms, 144 k-points, 9 steps) on 16 vCPUs (Intel Xeon), summing to 12 min.", "r²SCAN+U single point with band energies, 4 runs (13 atoms, spin-polarised): from 27 s (96 k-points, bands at 20 k-points) to 1.8 min (288 k-points, bands at 456 k-points) on 16 vCPUs (Intel Xeon), summing to 4.7 min.", "r²SCAN+U+SOC single point with band energies (13 atoms, 96 k-points, bands at 20 k-points): 1.8 min on 16 vCPUs (Intel Xeon).", "Together these used 10 vCPU-hours."]}}